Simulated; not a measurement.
{"formula": "Cu10MgO2(PO4)6", "space_group": "P-1", "property": "refractive index and optical absorption", "method": {"name": "r²SCAN by independent particles, moved to HSE06's gap, without excitons, local fields, phonons or spin–orbit coupling", "program": "dft", "known_error": "We have no test on magnets, and in our tests on 54 other crystals with direct gaps over 1.2 eV, it missed the refractive index measured below the gap by 3% on average."}, "notes": ["The onsets share the error of HSE06's gap. In our tests on nine magnetic oxides of copper, HSE06's gap was always wider than the measured one, by 1.4 eV on average.", "The remaining notes are on the crystal's structure and ground state.", "r²SCAN can choose the wrong magnetic order, or give one to a crystal that really has none."], "caution": "Some of these results are doubtful; see the notes after them.", "values": {"refractive_index_at_long_wavelengths": 1.81, "electronic_permittivity": 3.29, "refractive_index_at_589_nm": 1.86, "refractive_index_at_589_nm_by_polarisation": {"nearly perpendicular to the ab plane": 1.77, "at 15° from a": 1.89, "at 15° from b": 1.92}, "birefringence_at_long_wavelengths": 0.13, "birefringence_at_589_nm": 0.147, "abbe_number": 21, "onset_of_direct_absorption_at_1_per_μm_eV": 3.7, "onset_above_band_gap_eV": 0.02, "onset_of_direct_absorption_at_10_per_μm_eV": 3.88, "direct_absorption_at_589_nm_per_μm": 0, "efficiency_of_an_ideal_solar_cell_0.5_μm_thick_by_direct_absorption_percent": 0.6}, "structure": {"cell": {"a": 6.184, "b": 8.132, "c": 9.818, "alpha": 91.42, "beta": 90.62, "gamma": 91.25}, "sites": [["Cu", "2i", 0.0057, 0.3615, 0.7124], ["Cu", "2i", 0.2544, 0.7136, 0.9557], ["Cu", "2i", 0.2555, 0.6444, 0.581], ["Cu", "2i", 0.2564, 0.9291, 0.3893], ["Cu", "2i", 0.4969, 0.6424, 0.2839], ["Mg", "1a", 0, 0, 0], ["P", "2i", 0.2462, 0.34, 0.3897], ["P", "2i", 0.2493, 0.0087, 0.7263], ["P", "2i", 0.2523, 0.3578, 0.9878], ["O", "2i", 0.0405, 0.3996, 0.3147], ["O", "2i", 0.0466, 0.1168, 0.7138], ["O", "2i", 0.0515, 0.2432, 0.0096], ["O", "2i", 0.228, 0.9279, 0.8673], ["O", "2i", 0.2354, 0.5226, 0.0655], ["O", "2i", 0.2455, 0.1561, 0.3965], ["O", "2i", 0.2474, 0.4114, 0.5389], ["O", "2i", 0.2497, 0.6989, 0.3841], ["O", "2i", 0.2541, 0.8809, 0.609], ["O", "2i", 0.2566, 0.4023, 0.8326], ["O", "2i", 0.4443, 0.257, 0.0278], ["O", "2i", 0.4526, 0.4041, 0.3172], ["O", "2i", 0.4588, 0.115, 0.7216]], "relaxed_in": "r²SCAN", "starting_structure": "a calculated one from the Materials Project"}, "ground_state": {"method": "r²SCAN", "program": "dft", "energy_above_hull_meV_per_atom": 38, "magnetic_order": "antiferromagnetic"}, "notes_on_the_results": {"notes": ["Every transition is moved up by 2.47 eV, which makes the least direct gap 3.70 eV, as in HSE06. That is also its band gap, to within 0.02 eV.", "The transition across r²SCAN's least direct gap is weak: its Kane energy 2|p|²/m is 0.02 eV, as a mean over polarisations. That is summed over the 2 transitions within about 0.03 eV of the lowest. No transition at that point up to 3.0 eV higher has a mean Kane energy of 1 eV.", "The polarisations' onsets lie close together: their spread, from where one reaches 1 per μm to where all do, is 0.05 eV.", "Up to 11 eV, the mean ε₂, smoothed by 0.1 eV, has peaks of 2.1 at 4.4 eV, 2.0 at 5.4 eV, 1.4 at 6.7 eV and 1.0 at 7.8 eV.", "The shift exceeds the gap that it corrects, so the strength of the absorption near the edge is uncertain. Where that absorption is strong, the index is uncertain too, even at long wavelengths. In a magnet one shift for all transitions is crude, and those within an ion's own shell, which colour many such crystals, are missing. Local fields, which are strong in a molecule or a molecular ion, would lower the index most along its bonds, and can halve the birefringence.", "The remaining notes are on the crystal's structure and ground state.", "The crystal's relaxation began in space group P1 with 43 atoms in the primitive cell, and ended within 0.03 Å of the higher symmetry of space group P-1.", "Without a U, the gap in r²SCAN of a compound with moments on an open d shell can be several times too narrow."]}, "run_times": {"this_property": ["HSE06 single point with band energies (86 atoms, 8 k-points, bands at 2 k-points, spin-polarised): 5.3 min on 32 vCPUs (Intel Xeon).", "r²SCAN single point with independent-particle optics (86 atoms, 48 k-points, 611 bands, k·p interpolation between the k-points, spin-polarised): 18 min on 16 vCPUs (Intel Xeon).", "r²SCAN single point with independent-particle optics (86 atoms, 48 k-points, 1 k-point for the optics, 105 empty bands, spin-polarised): 41 min on 16 vCPUs (Intel Xeon).", "Together these used 19 vCPU-hours."]}}